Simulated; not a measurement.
{"formula": "Ta3Co20B6", "space_group": "Fm-3m", "property": "relaxed structure and formation energy", "method": {"name": "r²SCAN", "program": "dft", "known_error": "On magnetic metals in our tests, it missed measured formation enthalpies by 0.08 eV per atom and volumes by 2% on average. Its competing phases and elements may have used any of our builds. Put on one zero, their energies agreed within 0.13 meV per atom in nine of ten, but about one magnetic run in fifty ended in another state."}, "notes": ["A learned potential took the relaxation's first steps, and DFT finished it. No distortion of lower symmetry was looked for, except any that an order of spins or orbitals brings, so the crystal may be unstable against one.", "The values with spin–orbit coupling rest on a further run, with no atom moved and the spins started along c. All the others leave it out.", "The hull is built from a list of measured and predicted phases of these elements, in the same method. Most of those were relaxed by a learned potential and then loosely by DFT, which in a few left the potential's cell as it was.", "In our tests the cohesive energies of 22 transition metals missed by 0.4 eV per atom on average, and a compound carries its elements' errors in proportion.", "The states at the Fermi level are averaged over about 0.1 eV.", "A label such as Ta1 counts that element's sites, in the structure's order.", "The formation energy is relative to bcc Ta, ferromagnetic fcc Co (lower in r²SCAN than its usual form) and α-rhombohedral B.", "Our list of phases has no other structure of this formula, so none was compared.", "r²SCAN puts the magnetic metals Cr, Fe and Co too low in energy beside many of their compounds, so one that has been made can seem unstable, most of all where that element is among its competing phases. In our tests, the formation energies of CoSb, Co₂P, Zr₂Co, HfCo₂, FeGe, FeSi and Cr₃Si lay about 0.1 to 0.2 eV per atom above measured ones, but those of Pt's alloys with Cr or Fe (CrPt₃, FePt, FePt₃ and Fe₃Pt) lay about as far below.", "r²SCAN can give a metal moments that are too large, or that the real one lacks, and can choose the wrong order."], "values": {"formation_energy_eV_per_atom": -0.227, "energy_above_hull_meV_per_atom": 33, "cohesive_energy_eV_per_atom": 5.59, "band_gap_eV": 0.0, "states_at_fermi_level_per_eV_per_atom": 0.65, "unenhanced_sommerfeld_coefficient_mJ_per_K2_per_mol_of_atoms": 1.53, "density_g_per_cm3": 10.21, "volume_Å3_per_atom": 10.02, "magnetic_order": "ferromagnetic", "kind_of_order_is_decided_in_this_method": true, "net_moment_μB_per_formula_unit": 22.91, "formation_energy_with_spin_orbit_eV_per_atom": -0.229, "band_gap_with_spin_orbit_eV": 0.0, "states_at_fermi_level_with_spin_orbit_per_eV_per_atom": 0.65, "dimensions_of_bonding": 3, "is_polar": false, "nearest_neighbours_Å": {"Co–B": 2.08, "Ta–Co": 2.44}, "neighbours": {"Ta1": "12 Co at 2.58 Å and 6 B at 2.82 Å", "Ta2": "16 Co (4 at 2.44 and 12 at 2.86 Å)", "Co1": "3 B at 2.11 Å, 9 Co (3 at 2.44 and 6 at 2.60 Å) and 1 Ta at 2.44 Å", "Co2": "2 B at 2.08 Å, 9 Co (1 at 2.27, 4 at 2.58 and 4 at 2.60 Å) and 3 Ta (1 at 2.58 and 2 at 2.86 Å)", "B": "8 Co (4 at 2.08 and 4 at 2.11 Å) and 1 Ta at 2.82 Å"}, "lowest_mixture_of_other_formulas": [{"formula": "Co", "share_of_atoms": 0.586}, {"formula": "TaCoB2", "space_group": "Pnma", "share_of_atoms": 0.414, "formation_energy_eV_per_atom": -0.63, "structure_is_from": "our own calculations"}], "energy_above_that_mixture_meV_per_atom": 33}, "structure": {"cell": {"a": 10.512}, "sites": [["Ta", "4a", 0, 0, 0], ["Ta", "8c", 0.25, 0.25, 0.25], ["Co", "32f", 0.384, 0.384, 0.384], ["Co", "48h", 0, 0.1738, 0.1738], ["B", "24e", 0.2684, 0, 0]], "relaxed_in": "r²SCAN", "before_relaxation": {"source": "a calculated one from the Alexandria database", "space_group": "Fm-3m", "cell": {"a": 10.543}, "sites": [["Ta", "4a", 0, 0, 0], ["Ta", "8c", 0.25, 0.25, 0.25], ["Co", "32f", 0.3838, 0.3838, 0.3838], ["Co", "48h", 0, 0.1716, 0.1716], ["B", "24e", 0.2713, 0, 0]]}}, "run_times": {"relaxation_and_ground_state": ["The learned potential PET-OMat, first guess at the structure, which DFT may not use (29 atoms): 7 s on 4 vCPUs (AMD EPYC).", "r²SCAN single point, 2 runs (29 atoms): 16 s (3×3×3 k-mesh, spin-polarised) and 17 s (6×6×6 k-mesh, light settings) on 4 vCPUs (Intel Xeon).", "r²SCAN single point, 13 runs (spin-polarised): from 12 s to 2.2 min (both of those: 29 atoms, 6×6×6 k-mesh, light settings) on 16 vCPUs, summing to 11 min.", "r²SCAN relaxation, 3 runs (spin-polarised): from 15 s (29 atoms, 5×5×5 k-mesh, 5 steps) to 2.7 min (29 atoms, 5×5×5 k-mesh, 10 steps) on 16 vCPUs (Intel Xeon), summing to 5.0 min.", "r²SCAN single point (29 atoms, 6×6×6 k-mesh, spin-polarised, light settings): 5.2 min on 16 vCPUs (Intel Xeon).", "r²SCAN single point with band energies (29 atoms, 432 k-points, bands at 47 k-points, spin-polarised): 49 s on 16 vCPUs (Intel Xeon).", "r²SCAN single point with density of states (29 atoms, 4×4×4 k-mesh, 8×8×8 k-mesh for the density of states, spin-polarised): 20 s on 16 vCPUs (Intel Xeon).", "r²SCAN+SOC single point with density of states (29 atoms, 4×4×4 k-mesh, 8×8×8 k-mesh for the density of states): 77 s on 16 vCPUs (Intel Xeon).", "Together these used 6.3 vCPU-hours."]}}